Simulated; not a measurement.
{"formula": "TlInP2Se6", "space_group": "P-1", "property": "relaxed structure and ground state", "method": {"name": "rev-vdW-DF2", "program": "VASP 6.6.1", "in_general": "The crystal is relaxed with density functional theory in VASP, a plane-wave PAW code, using rev-vdW-DF2, a nonlocal van der Waals functional, with spin. DFT starts from a learned potential's guess (PET-MAD or PET-OMat) where that lies near the starting structure, and from the starting structure too where the guess goes far. A few collinear magnetic orders are tried wherever a moment survives, and the relaxation keeps the starting symmetry unless such an order lowers it. All this is at 0 K, for perfectly ordered crystals, without zero-point energy, spin–orbit coupling or a Hubbard U. VASP gives the energies, forces and stresses, and our own optimiser moves the atoms and the cell, with the stress corrected for the finite cutoff.", "caveats": ["Spin–orbit coupling, which is left out, may narrow this gap. In our tests on 202 insulators with thallium, pooled over methods from PBE and r²SCAN to hybrids and G₀W₀, it took 0.15 eV off the gap in the median, and up to 1.0."]}, "structure": {"cell": {"a": 6.502, "b": 7.553, "c": 12.223, "alpha": 100.14, "beta": 93.73, "gamma": 114.17}, "sites": [["Tl", "2i", 0.1844, 0.3328, 0.0401], ["In", "2i", 0.2913, 0.063, 0.5935], ["P", "2i", 0.0635, 0.6519, 0.2973], ["P", "2i", 0.2005, 0.9492, 0.2455], ["Se", "2i", 0.0647, 0.2912, 0.5371], ["Se", "2i", 0.0974, 0.9817, 0.7817], ["Se", "2i", 0.2125, 0.5658, 0.8307], ["Se", "2i", 0.3345, 0.9116, 0.0893], ["Se", "2i", 0.3544, 0.5723, 0.3176], ["Se", "2i", 0.4695, 0.1664, 0.3914]], "relaxed_in": "rev-vdW-DF2", "starting_structure": "a measured one from the Crystallography Open Database", "before_relaxation": {"space_group": "P-1", "cell": {"a": 6.431, "b": 7.5, "c": 12.124, "alpha": 100.55, "beta": 93.74, "gamma": 113.45}, "sites": [["Tl", "2i", 0.1888, 0.3281, 0.0387], ["In", "2i", 0.2938, 0.0696, 0.5937], ["P", "2i", 0.066, 0.6531, 0.2967], ["P", "2i", 0.1999, 0.946, 0.2467], ["Se", "2i", 0.0563, 0.285, 0.5373], ["Se", "2i", 0.0946, 0.9807, 0.7765], ["Se", "2i", 0.2043, 0.5604, 0.8306], ["Se", "2i", 0.329, 0.9095, 0.0897], ["Se", "2i", 0.3573, 0.5744, 0.3171], ["Se", "2i", 0.4689, 0.1586, 0.39]]}}, "values": {"volume_Å3_per_atom": 26.64, "density_g_per_cm3": 5.33, "formation_energy_eV_per_atom": -0.257, "band_gap_eV": 1.25, "least_direct_gap_eV": 1.41, "magnetic_order": "none"}, "measured": ["Measured at 175 K: a = 6.431 Å, b = 7.500 Å, c = 12.124 Å, α = 100.55°, β = 93.74° and γ = 113.45° (McGuire et al., Chemistry of Materials, 2005; COD 4000513). The relaxed volume is 2.2% larger. In the measured cell, the relaxed fractional coordinates put every atom within 0.07 Å of its measured place."], "notes_on_the_results": {"notes": ["Relaxed TlInP₂Se₆: space group P-1, 20 atoms in the primitive cell, 26.64 Å³ per atom, 5.33 g/cm³", "Neighbours: Tl has 8 Se at 3.24 to 3.84 Å [1 more Se at 3.99 Å]. In has 6 Se at 2.74 to 2.89 Å [InSe₆ octahedron, angles 78 to 100°]. P1 and P2 have 3 Se at 2.16 to 2.28 Å and 1 P at 2.27 Å. Se1 and Se6 have 1 P at 2.27 to 2.28 Å and 2 In at 2.78 to 2.89 Å. Se2 has 1 P at 2.22 Å, 1 In at 2.74 Å (P–Se–In 101°) and 2 Tl at 3.54 and 3.59 Å. Se3 has 1 P at 2.16 Å and 3 Tl (1 at 3.33, 1 at 3.39 and 1 at 3.84 Å). Se4 has 1 P at 2.17 Å and 2 Tl at 3.24 and 3.82 Å. Se5 has 1 P at 2.22 Å, 1 In at 2.74 Å (P–Se–In 102°) and 1 Tl at 3.42 Å. The shortest Tl–P distance is 3.86 Å and In–In 3.95 Å.", "DFT ends in this structure both from the starting structure and from a learned potential's guess.", "Formation energy: −0.257 eV per atom, from hcp Tl (space group P6_3/mmc), tetragonal In (space group I4/mmm), black P (space group Cmce; measured enthalpies usually start from red P or else from white P, which lies higher) and trigonal Se (space group P3_121).", "Magnetism: no moments survive from a start with parallel spins.", "Band gap (rev-vdW-DF2): 1.25 eV, indirect, from the zone-boundary point k = (0.5, −0.5, 0.5) to a point near k = (0.02, −0.06, 0.42). The least direct gap is 1.41 eV, at a point near k = (−0.46, 0.34, 0.4). Spin–orbit coupling, which is left out, may narrow this gap. In our tests on 202 insulators with thallium, pooled over methods from PBE and r²SCAN to hybrids and G₀W₀, it took 0.15 eV off the gap in the median, and up to 1.0. Here k is in the reciprocal axes of the conventional cell."]}, "run_times": {"this_calculation": ["VASP, rev-vdW-DF2 single point, 2 runs (20 atoms, 12 k-points, spin-polarised, light settings): 1.7 to 1.8 min each on 32 vCPUs.", "The learned potential PET-OMat, finite-difference Hessian to precondition DFT's relaxation, 3 runs (20 atoms): 13 to 16 s each on 4 vCPUs (AMD EPYC), summing to 43 s.", "VASP, rev-vdW-DF2 relaxation, 3 runs (20 atoms): from 3.7 min (6 k-points, 5 steps) to 7.1 min (40 k-points, 3 steps) on 32 vCPUs (AMD EPYC), summing to 17 min.", "VASP, rev-vdW-DF2 single point with band energies (20 atoms, 18 k-points, bands at 232 k-points): 18 min on 32 vCPUs (AMD EPYC).", "Together these used 21 vCPU-hours."]}}